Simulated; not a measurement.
{"formula": "NiPd2Zn3", "space_group": "P4/mmm", "property": "plasma frequency and Fermi velocity", "method": {"name": "r²SCAN", "program": "The DFT code and BoltzTraP2 26.3.1", "known_error": "In our tests on 28 metals, its plasma frequencies missed the measured ones by 13% in the median and were mostly too high, most of all in the magnets Fe and FeSn, at 1.7 and 2.6 times the measured."}, "notes": ["BoltzTraP2 interpolated the bands from 243 irreducible k-points. The sums over the Fermi surface are at 300 K, without spin–orbit coupling. The plasma frequency is Drude's, unscreened. All electrons are taken to have one mean free path λ, which isn't calculated. Correlations that make electrons heavier are left out."], "structure": {"cell": {"a": 2.847, "c": 9.735}, "sites": [["Ni", "1a", 0, 0, 0], ["Pd", "2g", 0, 0, 0.325], ["Zn", "1d", 0.5, 0.5, 0.5], ["Zn", "2h", 0.5, 0.5, 0.1504]], "relaxed_in": "r²SCAN", "starting_structure": "a calculated one from the Alexandria database"}, "values": {"plasma_frequency_eV": 6.57, "rms_fermi_velocity_1e5_m_per_s": 8.25, "resistivity_times_mean_free_path_1e-16_ohm_m2": 10.7, "lowest_plasma_frequency_eV": 5.9, "highest_plasma_frequency_eV": 7.75, "resistivity_times_mean_free_path_along_best_axis_1e-16_ohm_m2": 8.69, "resistivity_times_mean_free_path_along_worst_axis_1e-16_ohm_m2": 12.2}, "ground_state": {"method": "r²SCAN", "program": "dft", "energy_above_hull_meV_per_atom": 16, "magnetic_order": "none"}, "notes_on_the_results": {"notes": ["The plasma frequency is 5.90 eV in the ab plane and 7.75 along c, with a root mean square of 6.57. On their own k-mesh, these sums have 0.32 states per eV and atom at the Fermi level.", "The resistivity times λ is 12.2 × 10⁻¹⁶ Ω m² in the ab plane and 8.69 along c, with a harmonic mean of 10.7."]}, "run_times": {"this_property": ["r²SCAN single point with band energies, 3 runs (6 atoms, 588 k-points): from 14 s (bands at 110 k-points) to 22 s (bands at 320 k-points) on 4 vCPUs (AMD EPYC), summing to 55 s.", "BoltzTraP2, band interpolation and Boltzmann transport, 2 runs (6 atoms, 6 bands): 11 s (243 irreducible k-points) and 17 s (110 irreducible k-points) on 4 vCPUs.", "Together these used 5.5 vCPU-minutes."]}}